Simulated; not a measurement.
{"formula": "Pb", "space_group": "Fm-3m", "property": "relaxed structure and ground state", "method": {"name": "BEEF-vdW", "program": "VASP 6.6.1", "in_general": "The crystal is relaxed with density functional theory in VASP, a plane-wave PAW code, using BEEF-vdW, a nonlocal van der Waals functional that was trained on molecules, solids and surfaces, with spin. DFT starts from a learned potential's guess (PET-MAD or PET-OMat) where that lies near the starting structure, and from the starting structure too where the guess goes far. A few collinear magnetic orders are tried wherever a moment survives, and the relaxation keeps the starting symmetry unless such an order lowers it. All this is at 0 K, for perfectly ordered crystals, without zero-point energy, spin–orbit coupling or a Hubbard U. VASP gives the energies, forces and stresses, and our own optimiser moves the atoms and the cell, with the stress corrected for the finite cutoff."}, "values": {"volume_Å3_per_atom": 33.25, "density_g_per_cm3": 10.35, "formation_energy_eV_per_atom": 0.0, "band_gap_eV": 0.0, "magnetic_order": "none"}, "structure": {"cell": {"a": 5.105}, "sites": [["Pb", "4a", 0, 0, 0]], "relaxed_in": "BEEF-vdW", "starting_structure": "a measured one from the Crystallography Open Database", "before_relaxation": {"space_group": "Fm-3m", "cell": {"a": 4.95}, "sites": [["Pb", "4a", 0, 0, 0]]}}, "measured": ["Measured at an unlisted temperature: a = 4.950 Å (Bouad et al., Journal of Solid State Chemistry 173, 189, 2003; COD 1531228). The relaxed volume is 9.7% larger."], "notes_on_the_results": {"notes": ["Relaxed Pb: space group Fm-3m, 1 atom in the primitive cell, 33.25 Å³ per atom, 10.35 g/cm³", "Neighbours: Pb has 12 Pb at 3.61 Å [cuboctahedron].", "Formation energy: 0.000 eV per atom, from fcc Pb (space group Fm-3m).", "Magnetism: no moments survive from a start with parallel spins.", "Band gap (BEEF-vdW): none, so it is a metal. The density of states at the Fermi level, averaged over about 0.1 eV, is 0.53 per eV per atom."]}, "run_times": {"this_calculation": ["VASP, BEEF-vdW single point (1 atom, 5×5×5 k-mesh, spin-polarised, light settings): 14 s on 16 vCPUs (AMD EPYC).", "The learned potential PET-OMat, finite-difference Hessian to precondition DFT's relaxation, 2 runs (1 atom): 9 to 11 s each on 4 vCPUs (AMD EPYC).", "VASP, BEEF-vdW relaxation, 2 runs (1 atom, 3 steps): 30 s (11×11×11 k-mesh) and 65 s (15×15×15 k-mesh) on 16 vCPUs (AMD EPYC).", "VASP, BEEF-vdW single point with band energies (1 atom, 11×11×11 k-mesh, bands at 132 k-points): 38 s on 16 vCPUs (AMD EPYC).", "Together these used 41 vCPU-minutes."]}}